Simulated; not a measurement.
{"formula": "Co5Ni", "space_group": "C2/m", "property": "magnetic ground state among collinear orders", "method": {"name": "r²SCAN", "program": "dft", "known_error": "On metals of V to Ni other than oxides and halides in our tests, it told rightly whether a magnet has a net moment or is an antiferromagnet in 82 of 96, made strong magnets' net moments 14% too large on average, and gave moments to 13 of 22 that have no magnetic order. Its competing phases and elements may have used one too. Put on one zero, their energies agreed within 0.13 meV per atom in nine of ten, but about one magnetic run in fifty ended in another state."}, "notes": ["The moments are spins alone, and a site's is that within a sphere whose radius is about 0.4 of its atom's shortest bond.", "A label such as Co1 counts that element's sites, in the structure's order.", "Moments that are too large can reverse the polarisation's sign, as they do in iron.", "r²SCAN puts the magnetic metals Cr, Fe and Co too low in energy beside many of their compounds, so one that has been made can seem unstable, most of all where that element is among its competing phases.", "In our tests r²SCAN made most magnetic metals' net moments too large, a few by over half. A weak moment can be several times too large, and even a large one may not be real."], "caution": "Some of these results are doubtful; see the notes after them.", "structure": {"cell": {"a": 7.84, "b": 3.505, "c": 4.949, "beta": 108.5}, "sites": [["Co", "2a", 0, 0, 0], ["Co", "4i", 0.3332, 0, 0.1676], ["Co", "4i", 0.3334, 0, 0.6669], ["Ni", "2c", 0, 0, 0.5]], "relaxed_in": "r²SCAN", "starting_structure": "a calculated one from the Alexandria database"}, "values": {"magnetic_order": "ferromagnetic", "kind_of_order_is_decided_in_this_method": true, "net_moment_μB_per_formula_unit": 9.96, "magnetisation_T": 1.8, "site_moments_μB": {"Co1": 1.99, "Co2": 1.94, "Co3": 1.99, "Ni": 0.75}, "spin_polarisation_at_fermi_level_percent": -69, "list_of_orders": [{"order": "parallel spins", "energy_meV_per_magnetic_atom": 0}, {"order": "spins opposed in none of the Co2–Co3 pairs at 2.48 Å, all of the Co1–Ni pairs at 2.48 Å and none of the Co2–Ni pairs at 2.48 Å", "energy_meV_per_magnetic_atom": 174}, {"order": "spins opposed in half of the Co2–Co3 pairs at 2.48 Å, half of the Co1–Ni pairs at 2.48 Å and none of the Co2–Ni pairs at 2.48 Å (0.2 μB on Ni)", "energy_meV_per_magnetic_atom": 194}, {"order": "spins opposed in all of the Co2–Co3 pairs at 2.48 Å, none of the Co1–Ni pairs at 2.48 Å and none of the Co2–Ni pairs at 2.48 Å (0.3 μB on Ni)", "energy_meV_per_magnetic_atom": 259}]}, "ground_state": {"method": "r²SCAN", "program": "dft", "energy_above_hull_meV_per_atom": 24}, "notes_on_the_results": {"notes": ["By their coarse meshes of k-points, the list's energies can be several meV off.", "The polarisation is averaged over about 0.1 eV, and is negative since it favours the minority spin.", "This is the lowest state found from 27 collinear starts. The list's distances and energies, per Co or Ni atom, are from rougher runs with fewer k-points, on the structure relaxed from parallel spins. With the two compared states relaxed and with the full k-points, the best other state (spins opposed in half of the Co2–Co3 pairs at 2.48 Å, half of Co1–Ni at 2.48 Å and none of Co2–Ni at 2.48 Å) lies 172 meV per Co or Ni atom higher. The list leaves out further states, from +190 up."]}}